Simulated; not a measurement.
{"formula": "C10H10CdCl2N2S2", "space_group": "C2/c", "property": "orbital make-up of the electronic states", "method": {"name": "r²SCAN+rVV10, with Löwdin's projections of the states", "program": "our DFT code", "known_error": "In our tests on 61 crystals, our DFT code and VASP agreed within 0.05 eV on a centre and 1 point on a share nine times in ten, but another choice of orbitals often changes a share by 10 to 60% of itself, and typically moves a centre by 0.1 eV, or by 0.3 for an early metal's d and 0.7 for a metal's p."}, "notes": ["Our DFT code projects the states on free atoms' orbitals, made orthogonal by Löwdin's method, and our own script averages over energy, so counts and shares are approximate.", "A shell's centre is the mean energy of the middle 80% of its filled states, over all its element's atoms, and its marks are the means around their 10% and 90% points. Its count includes its share of the bonds, so a formally empty shell has one too.", "In our tests against measurement (in arXiv:1505.05245 and arXiv:2007.11150), r²SCAN put the d states of Zn and Cd 1.6 to 3.2 eV too high.", "Energies are from the valence-band top, and states are counted down to −12 eV, or −17 for Cd 4d. A shell may have gaps between its marks, so its centre is a mean and needn't be a level. Weight in a distant band can pull a mark far out, and the centre too.", "The shares of the highest filled and the lowest empty state are means over any states that are degenerate with them. Those within 0.3 eV can differ, since a flatter band nearby can outweigh that state.", "The rest of the states lies in shells that aren't named, such as most elements' outer s, or in no orbital, as between the atoms. Most metals' empty p shells aren't projected on, so their neighbours' counts and shares take in part of that weight.", "The remaining notes are on the crystal's structure and ground state.", "In a crystal of molecules, the gap in r²SCAN+rVV10 was typically 35 to 45% narrower than by G₀W₀ in our tests."], "caution": "Some of these results are doubtful; see the notes after them.", "structure": {"cell": {"a": 9.288, "b": 11.365, "c": 13.344, "beta": 107.6}, "sites": [["N", "8f", 0.0142, 0.0588, 0.3805], ["H", "8f", 0.0151, 0.1497, 0.3823], ["H", "8f", 0.0141, 0.2744, 0.8821], ["H", "8f", 0.2239, 0.1672, 0.6924], ["H", "8f", 0.2448, 0.058, 0.4523], ["H", "8f", 0.2581, 0.163, 0.9511], ["Cd", "4e", 0, 0.4574, 0.25], ["C", "8f", 0.0148, 0.179, 0.8814], ["C", "8f", 0.1195, 0.1193, 0.6602], ["C", "8f", 0.121, 0.004, 0.1622], ["C", "8f", 0.1467, 0.0024, 0.4209], ["C", "8f", 0.1509, 0.1183, 0.9216], ["S", "8f", 0.2255, 0.4066, 0.7851], ["Cl", "8f", 0.0359, 0.3338, 0.4094]], "relaxed_in": "r²SCAN+rVV10", "starting_structure": "a measured one from the Crystallography Open Database"}, "values": {"filled_shells": {"N 2p": {"electrons_per_atom": 3.6, "centre_eV": -7.14, "lower_mark_eV": -11.4, "upper_mark_eV": -2.4}, "H 1s": {"electrons_per_atom": 0.6, "centre_eV": -6.52, "lower_mark_eV": -10.7, "upper_mark_eV": -4.0}, "Cd 4d": {"electrons_per_atom": 10.0, "centre_eV": -7.34, "lower_mark_eV": -7.5, "upper_mark_eV": -6.7}, "C 2p": {"electrons_per_atom": 2.7, "centre_eV": -5.36, "lower_mark_eV": -10.0, "upper_mark_eV": -1.8}, "S 3p": {"electrons_per_atom": 4.5, "centre_eV": -1.81, "lower_mark_eV": -5.5, "upper_mark_eV": -0.2}, "Cl 3p": {"electrons_per_atom": 5.7, "centre_eV": -1.75, "lower_mark_eV": -3.2, "upper_mark_eV": -1.1}}, "shares_within_0.3_eV_of_the_valence_band_top_percent": {"S 3p": 64, "C 2p": 28, "N 2p": 4, "Cl 3p": 2, "the rest": 1}, "shares_within_0.3_eV_of_the_conduction_band_bottom_percent": {"C 2p": 66, "N 2p": 19, "S 3p": 8, "the rest": 6}, "shares_of_the_highest_filled_state_percent": {"S 3p": 66, "C 2p": 28, "N 2p": 3, "Cl 3p": 1, "the rest": 1}, "shares_of_the_lowest_empty_state_percent": {"C 2p": 64, "N 2p": 20, "S 3p": 9, "the rest": 7}}, "ground_state": {"method": "r²SCAN+rVV10", "program": "our DFT code", "energy_above_hull_meV_per_atom": 203, "magnetic_order": "none"}, "notes_on_the_results": {"notes": ["What a shell has below the lowest energy that is counted, as in the 2s bands of N, O and F, is left out, so its count can be short. That limit may run through a band here, so the marks and centres of N 2p and H 1s may depend on it."]}, "run_times": {"this_property": ["Our DFT code, r²SCAN+rVV10 single point with density of states (54 atoms, 48 k-points, 320-point k-mesh for the density of states): 91 s on 16 vCPUs (AMD EPYC)."]}}